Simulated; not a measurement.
{"material": "A free film of polar orthorhombic (Pmn2₁) HfO2 with (100) faces, 7 layers of cations thick, at its crystal's own lattice, bare", "series": ["A free film of polar orthorhombic (Pmn2₁) HfO2 with (100) faces, at its crystal's own lattice, bare. What changes is the thickness.", "A free film of HfO2 with faces that come from the fluorite cube's {110}, 7 layers of cations thick, at its crystal's own lattice, bare. What changes is the phase and its face."], "method": "Plane-wave PAW DFT in VASP 6.6.1, with static nuclei and a 600 eV cutoff, on a neutral periodic film of Hf14O28 with 14 Å of vacuum and a dipole correction. It was cut from the crystal's r²SCAN+rVV10 structure (indexed on a cell of 3.406, 5.131 and 3.787 Å at 90.0°, 90.0° and 90.0°), with a face of 5.131 × 7.575 Å at 90.0°. Energies are on a 2×1 k-mesh that is shifted off Γ. Levels are on a 2×2 one with Γ, which can miss a band's edge, and so are HSE06's energies, as differences from r²SCAN+rVV10's. One-shot HSE06 is HSE06's energy and levels on r²SCAN+rVV10's orbitals, without self-consistency. There is no vibrational energy, substrate or electrode. The learned potential PET-MAD, with an electrostatic term of ours, relaxed 592 arrangements of a face on 2 cuts of the crystal, with the inside held, and then 38 whole films. With its steps, r²SCAN+rVV10 relaxed 3 structures, and this is the lowest that keeps the phase. The others ended +0.24 and -1.06 eV from it. No larger cell was searched, and no other phase unless the film fell into it. Every atom was free, with no symmetry. The other functionals' values are single points on that structure and on its crystal's. By our own marks, a film keeps its phase if at most a twentieth of its middle layers' bonds break, as few are new, and as vectors they lie within 0.35 Å of the crystal's on average. A bond that moves by over 1.2 Å counts as broken.", "known_errors": ["r²SCAN+rVV10's bare surface energies, as means over Wulff shapes, against 17 measured on oxides, nearly all by calorimetry on powders: 28% off on average (our mark is 25%), and 7 are too large in size; the changes between them are 79% off (mark 50%), and 37 of 49 go the right way. This missed our marks. The measurements disagree too: monoclinic ZrO2 has 3.45 J/m² by its heat of solution (Radha et al., 2009), and 1.93 by that of adsorbing water (Drazin and Castro, 2015).", "r²SCAN+rVV10's shifts of the outer atoms, against 18 from diffraction on TiO2, Al2O3, MgO and ZnO: 64% off on average (our mark is 40%), and 12 are too large in size; 16 of 18 have the right sign. This missed our marks.", "The crystals' ionisation energies in HSE06, one-shot or self-consistent, against 9 from photoemission on oxides and GaN: 7% off on average (our mark is 10%), and 3 are too large in size; the changes between them are 71% off (mark 50%), and 24 of 27 go the right way. This missed our marks.", "A search with twice the effort, from another seed, found a lower form, by over 0.02 J/m², in 0 of 40 bare films that keep their phase. The largest gain was 0.00 J/m², or 0% of their mean surface energy.", "The records give the forms so found, but a film with no such start may have missed as much.", "In PBEsol, Quantum ESPRESSO's energies for each area differ from VASP's by 1.1% on average, in 82 of our bare films.", "On average over the 348 of our bare HfO2 films that had both, one-shot HSE06 differs from self-consistent HSE06 by 0.3% in the energy for each area, +0.05 eV (+0.6%) in the ionisation energy and +0.13 eV (+2.5%) in the gap.", "Another code, our DFT code, with its own PAW files, puts the polar, antipolar and tetragonal crystals' r²SCAN+rVV10 energies over the monoclinic's within 2.1 meV per cation of VASP's, and within 3.5%."], "doubts": ["Some of these results are doubtful; see the notes after them."], "thickness_at_the_crystal's_density_nm": 1.19, "r²SCAN+rVV10_phase": "Of the 70 bonds that its middle has as cut, it has broken 0, and it has made 0 new. As vectors they lie 0.10 Å from the crystal's. The coordination there is 6.7. So it keeps its phase. It is only metastable, as another film that was found lies 1.06 eV a cell (76 meV per cation) lower in r²SCAN+rVV10, at the same lattice. Of the 70 bonds that that one's middle has as cut, it has broken 7, and it has made 5 new. As vectors they lie 0.68 Å from the crystal's. The coordination there is 6.3. So it has left its phase, as it was cut. Of the compound's crystals that we calculated, each turned and strained to fit, the nearest to its middle is monoclinic (P2₁/c), with the atoms a root-mean-square 0.26 Å off, and the next is non-polar orthorhombic (Pbcn), at 0.31 Å. That is no close fit.", "energies": {"about": "The film's energy over that of its crystal, for the area of its two faces, so it's their mean.", "surface_energy_J_per_m2": {"r²SCAN+rVV10": 2.226, "r²SCAN": 1.978, "PBEsol": 1.863, "LDA": 2.092, "one-shot HSE06": 1.846, "HSE06": 1.841, "spread_as_percent_of_the_main_value": 17}, "the_compound's_usual_phase": "monoclinic (P2₁/c)", "the_film's_energy_over_that_phase's_crystal_meV_per_cation": {"r²SCAN+rVV10": 881.5, "r²SCAN": 810.4, "PBEsol": 760.8, "LDA": 826.1, "one-shot HSE06": 775.9, "HSE06": 773.4}, "its_own_crystal's_part_of_that_meV_per_cation": {"r²SCAN+rVV10": 109.9, "r²SCAN": 125.0, "PBEsol": 115.1, "LDA": 101.0, "one-shot HSE06": 136.2, "HSE06": 135.6}}, "r²SCAN+rVV10_stress": {"about": "The film's stress beyond its crystal's, as the mean of its two faces. It's positive where a face would shrink, and x is along the cell's first axis.", "surface_stress_N_per_m": {"xx": 0.0, "yy": 3.63, "xy": -1.81}}, "r²SCAN+rVV10_polarisation": {"cations'_mean_shift_against_the_anions_along_x_y_and_the_normal_A": {"in_the_crystal": [0.0, 0.314, 0.0], "in_the_film's_middle": [0.017, 0.33, 0.0]}, "about_that_shift": "The film's is the crystal's, plus the mean change in each middle cation's offset from the centre of the 8 anions that are its nearest in the unstrained crystal. ", "that_shift_in_the_middle_along_the_crystal's_as_percent_of_it": 105}, "levels_eV": {"the_top's_vacuum_over_the_bottom's": {"r²SCAN+rVV10": 0.0, "r²SCAN": 0.0, "PBEsol": 0.0, "LDA": 0.0, "HSE06": 0.0}, "about_the_edges": "Against the vacuum beside each face. The film's own edges are its last filled and first empty levels, wherever in the film they lie. The crystal's edges are those of the bulk, placed by the mean potential at the middle layers' cations, so they leave out surface states and confinement.", "the_film's_own_edges": {"r²SCAN+rVV10": {"top": {"ionisation_energy": 5.59, "electron_affinity": 1.99}, "bottom": {"ionisation_energy": 5.59, "electron_affinity": 1.99}, "gap": 3.6}, "one-shot HSE06": {"top": {"ionisation_energy": 6.34, "electron_affinity": 1.67}, "bottom": {"ionisation_energy": 6.34, "electron_affinity": 1.67}, "gap": 4.67}, "HSE06": {"top": {"ionisation_energy": 6.24, "electron_affinity": 1.71}, "bottom": {"ionisation_energy": 6.24, "electron_affinity": 1.71}, "gap": 4.52}}, "the_crystal's_edges": {"r²SCAN+rVV10": {"top": {"ionisation_energy": 5.72, "electron_affinity": 1.45}, "bottom": {"ionisation_energy": 5.72, "electron_affinity": 1.45}, "gap": 4.27}, "one-shot HSE06": {"top": {"ionisation_energy": 6.48, "electron_affinity": 0.97}, "bottom": {"ionisation_energy": 6.47, "electron_affinity": 0.97}, "gap": 5.51}, "HSE06": {"top": {"ionisation_energy": 6.38, "electron_affinity": 0.96}, "bottom": {"ionisation_energy": 6.38, "electron_affinity": 0.95}, "gap": 5.43}}}, "r²SCAN+rVV10_structure": {"about": "Coordinations are Hoppe's effective ones, with their weighted bond lengths. An anion's charge is Bader's, with its hydrogens'. A face's anions are those down to 1.2 Å under its outer layer of cations.", "space_group_within_0.05_A": "Pm", "its_cut_leaves_two_like_faces": true, "the_crystal": {"coordination": 6.7, "bond_A": 2.128, "bader_charge_e": 2.66, "anions": ["4 O on 3 cations at 2.09 Å, -1.31 e", "4 O on 4 cations at 2.19 Å, -1.34 e"]}, "layers_of_cations_from_the_top": {"coordination": [4.9, 6.4, 6.7, 6.8, 6.7, 6.4, 4.9], "bond_A": [2.045, 2.134, 2.12, 2.136, 2.12, 2.134, 2.045], "bader_charge_e": [2.57, 2.66, 2.65, 2.67, 2.65, 2.66, 2.57]}, "spacings_between_them_A": [1.369, 1.887, 1.655, 1.655, 1.887, 1.369], "their_changes_from_the_crystal's_percent": [-19.6, 10.8, -2.8, -2.8, 10.8, -19.6], "each_face's_anions_and_any_foreign_ones_inside": {"top": ["2 O on 2 cations at 2.01 Å, -1.29 e", "2 O on 3 cations at 2.14 Å, -1.33 e"], "bottom": ["2 O on 2 cations at 2.01 Å, -1.29 e", "2 O on 3 cations at 2.14 Å, -1.33 e"]}, "cell_A": [[5.131, 0.0, 0.0], [0.0, 7.575, 0.0], [0.0, 0.0, 24.3]], "fractional_positions": {"O": "0.4426 0.2682 0.7116; 0.4426 0.7682 0.7116; 0.9496 0.6618 0.7104; 0.9496 0.1618 0.7104; 0.5554 0.0147 0.6403; 0.5554 0.5147 0.6403; 0.0757 0.9291 0.6377; 0.0757 0.4292 0.6377; 0.9290 0.1816 0.5714; 0.9290 0.6816 0.5714; 0.4473 0.2637 0.5696; 0.4473 0.7637 0.5696; 0.0660 0.9357 0.5000; 0.5538 0.5119 0.5000; 0.0660 0.4357 0.5000; 0.5538 0.0119 0.5000; 0.4473 0.2637 0.4304; 0.4473 0.7637 0.4304; 0.9290 0.6816 0.4286; 0.9290 0.1816 0.4286; 0.0758 0.4291 0.3623; 0.0757 0.9291 0.3623; 0.5554 0.5148 0.3597; 0.5554 0.0148 0.3597; 0.9495 0.6618 0.2896; 0.9495 0.1618 0.2896; 0.4426 0.7682 0.2884; 0.4426 0.2682 0.2884", "Hf": "0.2749 0.0188 0.7021; 0.2749 0.5188 0.7021; 0.7491 0.7611 0.6458; 0.7491 0.2611 0.6458; 0.2667 0.0180 0.5681; 0.2667 0.5180 0.5681; 0.7390 0.7634 0.5000; 0.7390 0.2634 0.5000; 0.2667 0.5180 0.4319; 0.2666 0.0180 0.4319; 0.7490 0.7611 0.3542; 0.7490 0.2611 0.3542; 0.2749 0.5189 0.2979; 0.2749 0.0189 0.2979"}}, "notes_on_the_results": {"doubts": ["Any faces with which it leaves its phase are passed over, so its faces needn't be those that it has at other thicknesses.", "No barrier towards the lower film was calculated, so this one may only rest on a shoulder on the way there."]}, "run_times": ["a crystal's r²SCAN+rVV10 relaxation in VASP, with steps from PET-MAD, 6 runs (12 atoms): 264 to 519 s each on 8 vCPUs (AMD EPYC).", "a search of the faces with the learned potential PET-MAD, 3 runs (42 atoms): 245 to 530 s each on 16 vCPUs (AMD EPYC, Intel Xeon).", "a film's r²SCAN+rVV10 relaxation in VASP, with steps from PET-MAD, 3 runs (42 atoms): 275 to 342 s each on 16 vCPUs (AMD EPYC, Intel Xeon).", "relaxations with the learned potential PET-MAD (42 atoms): 39 s on 8 vCPUs (AMD EPYC).", "a film's single points in VASP, in r²SCAN+rVV10, r²SCAN, PBEsol and the LDA, with Bader's charges by critic2 (42 atoms): 395 s on 16 vCPUs (Intel Xeon).", "a film's one-shot HSE06 single point in VASP, after one in r²SCAN+rVV10 (42 atoms): 505 s on 16 vCPUs (AMD EPYC).", "a film's HSE06 single point in VASP, after one in r²SCAN+rVV10 (42 atoms): 2,081 s on 32 vCPUs (AMD EPYC).", "a crystal's single points in VASP, in r²SCAN+rVV10, r²SCAN, PBEsol and the LDA, with Bader's charges by critic2, 2 runs (12 atoms): 190 to 302 s each on 8 vCPUs (AMD EPYC).", "a crystal's one-shot HSE06 single point in VASP, after one in r²SCAN+rVV10, 3 runs (12 atoms): 135 to 163 s each on 8 vCPUs (AMD EPYC).", "a crystal's HSE06 single point in VASP, after one in r²SCAN+rVV10, 3 runs (12 atoms): 583 to 1,035 s each on 32 vCPUs (AMD EPYC).", "a crystal's r²SCAN+rVV10 relaxation in VASP, with steps from PET-MAD, 3 runs (12 to 24 atoms): 415 to 482 s each on 16 vCPUs (AMD EPYC).", "a crystal's single points in VASP, in r²SCAN+rVV10, r²SCAN, PBEsol and the LDA, with Bader's charges by critic2 (12 atoms): 176 s on 16 vCPUs (AMD EPYC)."]}